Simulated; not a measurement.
{"formula": "CrO(PO4)", "space_group": "Pnma", "property": "band gap and magnetic moments under pressure", "method": {"name": "r²SCAN+U (U = 1 eV on Cr), from cells of slightly less and more volume with the shape and atoms relaxed, at 0 K", "program": "dft", "known_error": "In our tests of r²SCAN on nine mostly stiff crystals without moments, the gap's dE/d ln V was on average 1.0 eV from the measured one and its dE/dP 7 meV per GPa, though a soft crystal's error per GPa can be many times that, and those tests say nothing of a magnet's slopes."}, "notes": ["The remaining notes are on the crystal's structure and ground state.", "In our tests on oxides, the gap in r²SCAN with a U missed measured ones by 0.5 eV on average, and was about as often too wide as too narrow.", "r²SCAN+U can choose the wrong magnetic order, or give one to a crystal that really has none."], "caution": "The crystal's structure or ground state is in some doubt; see the notes after the results.", "values": {"gap_slope_with_pressure_meV_per_GPa": -55.2, "gap_slope_with_log_volume_eV": 1.73, "least_direct_gap_slope_with_log_volume_eV": 1.73, "log_moment_slope_with_log_volume": -0.01, "hydrostatic_bulk_modulus_GPa": 31.3}, "structure": {"cell": {"a": 7.92, "b": 6.003, "c": 7.062}, "sites": [["Cr", "4c", 0.1891, 0.25, 0.2089], ["P", "4c", 0.3804, 0.25, 0.6081], ["O", "4c", 0.0514, 0.25, 0.9927], ["O", "4c", 0.2329, 0.25, 0.4685], ["O", "4c", 0.3688, 0.25, 0.1273], ["O", "8d", 0.1325, 0.5485, 0.2422]], "relaxed_in": "r²SCAN+U (U = 1 eV on Cr)", "starting_structure": "a calculated one from the Alexandria database"}, "ground_state": {"method": "r²SCAN+U", "program": "dft", "energy_above_hull_meV_per_atom": 32, "band_gap_eV": 1.72, "magnetic_order": "antiferromagnetic"}, "notes_on_the_results": {"notes": ["With 2% less and more volume (steps of 0.02 in ln V), and the shape and atoms relaxed, in the same magnetic order, the pressure changes by +0.66 and −0.59 GPa, which is a bulk modulus of 31.3 GPa. Each 1% of volume changes a by 0.51%, b by 0.02% and c by 0.46%.", "The r²SCAN+U gap changes by −34 meV when squeezed and by +35 meV when stretched, so dE/d ln V is 1.73 eV and dE/dP is −55.2 meV per GPa.", "The gap stays direct, so the least direct gap has nearly the same slope.", "The integral of the spin density's size, which is 0.22 μB per atom, changes by +0.04% when squeezed and by −0.01% when stretched, so d ln m/d ln V is −0.01.", "The remaining notes are on the crystal's structure and ground state.", "Another structure of this formula, one from the Materials Project in space group P4/n, lies 6 meV per atom below the crystal."]}, "run_times": {"this_property": ["r²SCAN+U relaxation in a fixed cell, 8 runs (28 atoms, 120 k-points, spin-polarised): from 46 s (2 steps) to 98 s (6 steps) on 16 vCPUs (AMD EPYC), summing to 10 min.", "r²SCAN+U single point with band energies, 3 runs (28 atoms, 120 k-points, bands at 47 k-points, spin-polarised): 37 to 40 s each on 16 vCPUs (AMD EPYC), summing to 1.9 min.", "Together these used 3.2 vCPU-hours."]}}